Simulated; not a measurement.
{"formula": "NbS3", "space_group": "P2_1/c", "property": "point defect", "of": {"defect": "O on S's site", "site": ["S", "4e", 0.3763, 0.1646, 0.5928]}, "method": {"name": "r²SCAN+rVV10 supercell at one k-point, searched from several starting structures in PBEsol, corrected for its size, and set against HSE06's band edges", "program": "VASP 6.6.1, with our DFT code for the band edges and the permittivity, and pydefect 0.10.1 for the correction"}, "notes": ["O₂ is taken as no richer than at 1000 K and 1 bar, and all else is at 0 K."], "caution": "Some of these results are doubtful; see the notes after them.", "structure": {"cell": {"a": 6.755, "b": 4.995, "c": 18.222, "beta": 90.07}, "sites": [["Nb", "4e", 0.0973, 0.1346, 0.1723], ["Nb", "4e", 0.3508, 0.6351, 0.3231], ["S", "4e", 0.1144, 0.6348, 0.2184], ["S", "4e", 0.1328, 0.0729, 0.9184], ["S", "4e", 0.1324, 0.6701, 0.9219], ["S", "4e", 0.3661, 0.135, 0.272], ["S", "4e", 0.3763, 0.1646, 0.5928], ["S", "4e", 0.3772, 0.5673, 0.5937]], "relaxed_in": "r²SCAN+rVV10", "starting_structure": "a calculated one from the Open Quantum Materials Database"}, "values": {"host_band_gap_eV": 1.1, "stable_charges": [1, 0, -1], "transition_levels": [{"charges": "+1/0", "above_valence_band_eV": 0.45, "below_conduction_band_eV": 0.65}, {"charges": "0/-1", "above_valence_band_eV": 0.93, "below_conduction_band_eV": 0.17}], "formation_energy_with_fermi_level_at_valence_band_top_eV": {"+1": 0.91, "0": 1.36, "-1": 2.28, "-2": 3.5}, "formation_energy_with_fermi_level_in_mid_gap_eV": 1.36, "growth_for_these_energies": {"favours_the_defect": "most", "chemical_potentials_from_elements_at_0_K_eV": {"O": -2.59, "S": -0.01}, "in_equilibrium_with": ["solid NbS₄ (structure by analogy)", "solid Nb₂O₅ from the Materials Project"]}, "unpaired_electrons": {"+1": 1, "0": null, "-1": 1}, "capture_of_a_carrier": {"charge_before": 1, "captures": "electron", "zero_phonon_line_eV": 0.65, "relaxation_energy_eV": 0.3, "mean_phonon_energy_meV": 25, "huang_rhys_factor": 11.7, "classical_barrier_to_nonradiative_capture_eV": 0.1, "emission_peak_if_radiative_eV": 0.35, "emission_width_at_300_K_eV": 0.3}}, "ground_state": {"method": "r²SCAN+rVV10", "program": "our DFT code", "energy_above_hull_meV_per_atom": 21, "magnetic_order": "none"}, "notes_on_the_results": {"notes": ["Charges from +2 to −2 were calculated, in a supercell of 128 atoms whose images lie 12.1 Å apart. There, at one mean-value k-point, away from Γ, VASP relaxed 19 defect structures with PBEsol, and then, with r²SCAN+rVV10, the best at each charge that the defect held. A relaxation stops, often at its first step in the second functional, once it is predicted to gain under 4 meV more in the first or 8 meV in the second, and that gain is counted. One that runs out of steps may have up to 50 meV left. The size correction (after Kumagai and Oba) uses a static permittivity of 6.5 to 13.2 by axis. Of three sites it is on the one that is lowest at a charge of 0, by 0.03 and 0.05 eV in PBEsol. Its other charges were started only there, and on another site its levels may differ. Of the six sites that S has, only three were calculated.", "Aligned by the mean electrostatic potential, HSE06's valence-band top lies 0.36 eV below r²SCAN+rVV10's, and its conduction-band bottom 0.28 eV above r²SCAN+rVV10's, whose gap is 0.46 eV with the supercell's settings. Unless it is said below, a deep level stays put while those edges move, so its depth changes by that edge's shift.", "At a charge of 0, it has 2 Nb at 2.01 Å, where S had 1 S at 2.01 Å (of which 1 S is now 2.58 Å away), and lies 0.7 Å off the site. At a charge of −1, with one unpaired electron and 67% of the atoms' spin on two Nb, it has 2 Nb at 2.00 Å, where S had 1 S at 2.01 Å (of which 1 S is now 2.65 Å away), and lies 0.7 Å off the site. At a charge of +1, with one unpaired electron and 83% of the atoms' spin on four Nb, it has 2 Nb at 2.00 Å, where S had 1 S at 2.01 Å (of which 1 S is now 2.57 Å away), and lies 0.7 Å off the site.", "At a charge of +1 the defect can capture an electron from the conduction-band bottom, which frees 0.65 eV. The atoms then move, by 2.1 amu^½ Å in mass-weighted distance, and give 0.30 eV to phonons, so the emission peaks at 0.35 eV. By the forces that set off that motion, the phonons' mean energy is 25 meV, and so the Huang–Rhys factor is 12. That makes the band 0.20 eV wide at half its height in the cold, and 0.30 eV at 300 K. The two states' parabolas cross 0.10 eV up, which is the classical barrier to capture without light. Any error in HSE06's gap passes into these energies. Stiff modes rule the phonons' mean energy, so the Huang–Rhys factor is a lower bound. In our tests in GaN, this method's emission peaks were 0.15 to 0.9 eV too low.", "The spin isn't settled, since with two unpaired electrons the charge of 0 lies only about 0.15 eV higher than with none.", "At a charge of −2, where it isn't stable, the last carriers may be the band's own, which only so small a cell holds near the defect. The level (0/−1) lies inside r²SCAN's own conduction band, and would leave the gap if it moved with that edge to HSE06's. Each charge's spin was chosen at a k-point that splits degenerate levels, and in PBEsol unless another came close there, so a higher one may be the true one. An electron that might trap itself beside it wasn't sought. Only the nearest neighbours are listed, so longer bonds may be left out.", "The remaining notes are on the crystal's structure and ground state.", "The crystal lies 21 meV per atom above another structure of this formula, one from the Materials Project in space group P2_1/m.", "In r²SCAN+rVV10, a gap as narrow as this crystal's is often half the real one, or less."], "on_the_method": {"known_error": "This sort of defect wasn't checked systematically, but donors' levels deeper than 0.1 eV were 0.4 eV from measured ones on average, and anion vacancies' 0.6 eV; formation energies were 0.5 eV off for Schottky and Frenkel pairs, nearly all in halides, and a like calculation of neutral oxygen vacancies was 0.8 eV off."}}, "run_times": {"this_property": ["Our DFT code, r²SCAN single point (32 atoms, 16 k-points): 17 s on 4 vCPUs (AMD EPYC).", "Our DFT code, r²SCAN single point (32 atoms, 60 k-points): 17 s on 16 vCPUs (AMD EPYC).", "Our DFT code, r²SCAN single point with band energies, 3 runs (32 atoms, 40 k-points): from 16 s (bands at 9 k-points) to 35 s (bands at 97 k-points) on 16 vCPUs (AMD EPYC), summing to 74 s.", "Our DFT code, HSE06 single point with band energies (32 atoms, 24 k-points, bands at 2 k-points): 5.5 min on 32 vCPUs (AMD EPYC).", "Our DFT code, r²SCAN single point with band energies (32 atoms, 36 k-points, bands at 4 k-points): 10 s on 16 vCPUs (AMD EPYC).", "Our DFT code, r²SCAN DFPT Γ-point phonons, permittivity and Born charges with their ground state (32 atoms, 60 k-points, further k-points of its own for the field's response): 9.7 min on 16 vCPUs (AMD EPYC).", "pydefect, finite-size charge corrections, 17 runs: 2 to 5 s each on 4 vCPUs, summing to 56 s.", "Its runs, timed or not, include those on the perfect crystal, and any on an element, but not those behind its hull of competing phases."]}}